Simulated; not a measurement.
{"formula": "Cu2ZrSeS2", "space_group": "C2/m", "property": "band gap", "method": {"name": "HSE06, without phonons or spin–orbit coupling, but for the values that name the coupling", "program": "dft", "known_error": "In our tests on nine compounds of Cu with an early transition metal, HSE06 was usually too wide, by 0.3 eV on average, and in two such oxides of Ag it was within 0.25."}, "notes": ["HSE06's band edges were sought on its k-mesh, at points where the ground state's bands lie at or near their edges, and where its own levels pointed to a narrower gap. So a place that symmetry doesn't fix is usually taken from those bands, and is only rough.", "Coordinates of k are in the reciprocal axes of the conventional cell."], "structure": {"cell": {"a": 18.874, "b": 3.809, "c": 6.8, "beta": 98.13}, "sites": [["Cu", "4i", 0.0443, 0, 0.1711], ["Cu", "4i", 0.2931, 0, 0.5617], ["Zr", "4i", 0.3563, 0, 0.9635], ["Se", "4i", 0.2463, 0, 0.2177], ["S", "4i", 0.0801, 0, 0.8468], ["S", "4i", 0.4136, 0, 0.6633]], "relaxed_in": "r²SCAN", "starting_structure": "a calculated one from the Open Quantum Materials Database"}, "values": {"band_gap_eV": 1.25, "gap_type": "indirect", "valence_top_at": "Γ", "conduction_bottom_at": "zone-boundary point k = (0, 0, 0.5)", "least_direct_gap_eV": 1.54, "least_direct_gap_at": "near k = (0.11, 0, 0.24)", "band_gap_with_spin_orbit_eV": 1.23}, "ground_state": {"method": "r²SCAN", "program": "dft", "energy_above_hull_meV_per_atom": 2, "band_gap_eV": 0.69, "magnetic_order": "none"}, "notes_on_the_results": {"notes": ["The gap with spin–orbit coupling is HSE06's, less the 0.02 eV that the coupling takes from the gap in r²SCAN on this structure."]}, "run_times": {"this_property": ["HSE06 single point with band energies (12 atoms, 80 k-points, bands at 4 k-points): 42 s on 16 vCPUs (AMD EPYC).", "r²SCAN+SOC single point with band energies (12 atoms, 80 k-points, with a search for the band edges over many further k-points): 15 s on 16 vCPUs (AMD EPYC).", "Together these used 15 vCPU-minutes.", "Of these, the runs added for a study of the band edges with spin–orbit coupling (methods run: r²SCAN+SOC) used 4.0 vCPU-minutes.", "A calculation may also rest on runs that weren't added for it."]}}